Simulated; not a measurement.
{"formula": "ZnGeN2", "space_group": "Pna2_1", "property": "relaxed structure and ground state", "method": {"name": "r²SCAN+D3", "program": "dft", "in_general": "The crystal is relaxed with density functional theory in a plane-wave PAW code, using r²SCAN+D3, with spin. That is r²SCAN, a meta-GGA functional, with the D3(BJ) correction for dispersion forces. DFT starts from a learned potential's guess (PET-MAD or PET-OMat) where that lies near the starting structure, and from the starting structure too where the guess goes far. A few collinear magnetic orders are tried wherever a moment survives, and the relaxation keeps the starting symmetry unless such an order lowers it. All this is at 0 K, for perfectly ordered crystals, without zero-point energy, spin–orbit coupling or a Hubbard U. D3 adds an attraction between pairs of atoms, whose strength goes by their elements and their numbers of neighbours. It is used with Becke–Johnson damping and without its three-body term. D4 has one, but its pair terms differ too, since they depend on charges and have other fitted numbers. In the binding between layers, chains or molecules, that difference outweighed the triples in about half of 38 crystals that we compared. For some elements the pairs' strength can change abruptly with the number of neighbours, which put steps of up to 75 meV per atom in the energies of their measured crystals as we scaled the cells. Such steps turned up with Cr, Mn, Fe, Co, Ni, Ge, Mo, Tc, Ru, Pd, In, Sn, W, Re, Tl and Pb, though seldom with some of them."}, "notes": ["The dispersion term of r²SCAN+D3 can change abruptly with an atom's number of neighbours. As we scaled measured crystals' cells, this put steps of up to 5 meV per atom in the energies of some with Ge. We didn't check this crystal or its elements' references for such a step. One could make its cell and energy wrong."], "structure": {"cell": {"a": 5.429, "b": 6.403, "c": 5.171}, "sites": [["Zn", "4a", 0.0836, 0.1246, 0], ["Ge", "4a", 0.0768, 0.6254, 0.0008], ["N", "4a", 0.0663, 0.6103, 0.3597], ["N", "4a", 0.0976, 0.1401, 0.3927]], "relaxed_in": "r²SCAN+D3", "starting_structure": "a measured one from the Crystallography Open Database", "before_relaxation": {"space_group": "Pna2_1", "cell": {"a": 5.454, "b": 6.441, "c": 5.194}, "sites": [["Zn", "4a", 0.083, 0.12, 0], ["Ge", "4a", 0.083, 0.625, 0], ["N", "4a", 0.07, 0.615, 0.365], ["N", "4a", 0.095, 0.14, 0.385]]}}, "values": {"volume_Å3_per_atom": 11.23, "density_g_per_cm3": 6.14, "formation_energy_eV_per_atom": -0.379, "band_gap_eV": 2.36, "least_direct_gap_eV": 2.36, "magnetic_order": "none"}, "measured": ["Measured at an unlisted temperature: a = 5.454 Å, b = 6.441 Å and c = 5.194 Å (Wintenberger et al., Materials Research Bulletin 8, 1049, 1973; COD 1528213). The relaxed volume is 1.5% smaller. In the measured cell, the relaxed fractional coordinates put every atom within 0.05 Å of its measured place."], "notes_on_the_results": {"notes": ["Relaxed ZnGeN₂: space group Pna2_1, 16 atoms in the primitive cell, 11.23 Å³ per atom, 6.14 g/cm³", "Neighbours: Zn has 4 N (1 at 2.02, 1 at 2.03 and 2 at 2.04 Å) [ZnN₄ tetrahedron, angles 107 to 114°]. Ge has 4 N (1 at 1.85 and 3 at 1.86 Å) [GeN₄ tetrahedron]. N1 has 2 Ge at 1.85 and 1.86 Å and 2 Zn at 2.02 and 2.04 Å. N2 has 2 Ge at 1.86 Å and 2 Zn at 2.03 and 2.04 Å. The shortest Zn–Ge distance is 3.12 Å, Ge–Ge 3.15 Å and Zn–Zn 3.15 Å.", "Formation energy: −0.379 eV per atom, from hcp Zn (space group P6_3/mmc), Ge (space group Fd-3m) and N₂ molecules.", "Magnetism: no moments survive from a start with parallel spins.", "Band gap (r²SCAN+D3): 2.36 eV, direct, at Γ."]}, "run_times": {"this_calculation": ["r²SCAN+D3 single point, 2 runs (16 atoms): 13 s (54 k-points, spin-polarised) and 18 s (200 k-points) on 4 vCPUs (AMD EPYC).", "r²SCAN+D3 relaxation (16 atoms, 54 k-points, 5 steps): 10 s on 4 vCPUs (AMD EPYC).", "r²SCAN+D3 single point with band energies (16 atoms, 54 k-points, bands at 93 k-points): 20 s on 16 vCPUs (Intel Xeon).", "r²SCAN+D3 single point with band energies (16 atoms, 54 k-points, bands at 4 k-points): 8 s on 4 vCPUs (AMD EPYC).", "s-dftd3, D3 dispersion energies at several volumes (16 atoms): 1 s on 4 vCPUs (AMD EPYC).", "Together these used 8.7 vCPU-minutes."]}}